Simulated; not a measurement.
{"formula": "Co2TaGa", "space_group": "P6_3/mmc", "property": "orbital make-up of the electronic states", "method": {"name": "r²SCAN, with Löwdin's projections of the states", "program": "our DFT code", "known_error": "In our tests on 61 crystals, our DFT code and VASP agreed within 0.05 eV on a centre and 1 point on a share nine times in ten, but another choice of orbitals often changes a share by 10 to 60% of itself, and typically moves a centre by 0.1 eV, or by 0.3 for an early metal's d and 0.7 for a metal's p."}, "notes": ["Our DFT code projects the states on free atoms' orbitals, made orthogonal by Löwdin's method, and our own script averages over energy, so counts and shares are approximate.", "A shell's centre is the mean energy of the middle 80% of its filled states, over all its element's atoms, and its marks are the means around their 10% and 90% points. Its count includes its share of the bonds, so a formally empty shell has one too.", "Energies are from the Fermi level, and states are counted down to −12 eV, or −17 for Ta 5d, Ga 4s and Ga 4p. A shell may have gaps between its marks, so its centre is a mean and needn't be a level. Weight in a distant band can pull a mark far out, and the centre too.", "Densities of states are of both spins, and are converged to about 5%, except beside narrow peaks and in dips. Those at the Fermi level are averaged over about 0.1 eV, so beside a steep edge they take in its tail.", "The rest of the states lies in shells that aren't named, such as most elements' outer s, or in no orbital, as between the atoms. Most metals' empty p shells aren't projected on, so their neighbours' counts and shares take in part of that weight.", "These states are calculated without spin–orbit coupling, which would split Ta 5d.", "The remaining notes are on the crystal's structure and ground state.", "r²SCAN puts the magnetic metals Cr, Fe and Co too low in energy beside many of their compounds, so one that has been made can seem unstable, most of all where that element is among its competing phases.", "r²SCAN can give a metal moments that are too large, or that the real one lacks, and can choose the wrong order."], "caution": "The crystal's structure or ground state is in some doubt; see the notes after the results.", "structure": {"cell": {"a": 4.033, "c": 7.662}, "sites": [["Co", "4f", "1/3", "2/3", 0.5974], ["Ta", "2c", "1/3", "2/3", 0.25], ["Ga", "2a", 0, 0, 0]], "relaxed_in": "r²SCAN", "starting_structure": "a calculated one from the Open Quantum Materials Database"}, "values": {"filled_shells": {"Co 3d": {"electrons_per_atom": 7.8, "centre_eV": -2.46, "lower_mark_eV": -4.2, "upper_mark_eV": -1.0}, "Ta 5d": {"electrons_per_atom": 4.0, "centre_eV": -2.68, "lower_mark_eV": -5.6, "upper_mark_eV": -0.7}, "Ga 4s": {"electrons_per_atom": 1.2, "centre_eV": -7.48, "lower_mark_eV": -9.3, "upper_mark_eV": -3.1}, "Ga 4p": {"electrons_per_atom": 2.6, "centre_eV": -3.52, "lower_mark_eV": -6.4, "upper_mark_eV": -0.8}}, "states_at_the_fermi_level_per_eV_per_atom": 0.28, "mean_states_per_eV_per_atom_in_ranges_from_the_fermi_level": {"−1.5 to 0 eV": 0.87, "−0.3 to 0 eV": 0.4, "0 to 0.3 eV": 0.32, "0 to 1.5 eV": 0.57}, "shares_at_the_fermi_level_percent": {"Co 3d": 54, "Ta 5d": 28, "Ga 4p": 12, "Ga 4s": 1, "the rest": 5}, "states_at_the_fermi_level_per_eV_per_atom_of_its_element": {"Co 3d": 0.3, "Ta 5d": 0.31, "Ga 4s": 0.008, "Ga 4p": 0.13}}, "ground_state": {"method": "r²SCAN", "program": "our DFT code", "energy_above_hull_meV_per_atom": 137, "magnetic_order": "antiferromagnetic"}, "notes_on_the_results": {"notes": ["Within 1.5 eV of the Fermi level the density of states, per eV and atom and averaged over about 0.1 eV, is highest (1.77) at the lower end of that range. Within 1.5 eV of the Fermi level it is lowest (0.27) at +0.05 eV.", "The remaining notes are on the crystal's structure and ground state.", "The crystal lies 137 meV per atom above another structure of this formula, a measured one (COD 1524886) in space group Fm-3m.", "In its magnetic order, a distortion strains the crystal by up to 0.6%, which is averaged out in the structure that is given."]}, "run_times": {"this_property": ["Our DFT code, r²SCAN single point with density of states (16 atoms, 225 k-points, 1,440-point k-mesh for the density of states, spin-polarised): 74 s on 16 vCPUs (Intel Xeon)."]}}